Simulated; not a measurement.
{"formula": "LaScGe2O7", "space_group": "C2", "property": "dielectric response", "method": {"name": "r²SCAN perturbation theory, at 0 K", "program": "dft", "known_error": "In our tests against measurements, in r²SCAN, electronic permittivities under 5, in transition metals' compounds, were typically 10% off (4 crystals), and static ones under 20 were 4% off (85, mostly measured at room temperature)."}, "notes": ["The indices and the reflectance, at normal incidence, hold well below the gap and above the vibrations, and the polarisability is by Clausius and Mossotti's relation. A single permittivity is a mean over directions, and the single index and the reflectance follow from the mean electronic permittivity. The principal indices are listed lowest first, and the birefringence is their spread.", "Tensors have x along a and y in the plane of a and b, and a Born tensor is that of the atom at its site's listed position, with a row for each direction of the field. An element's sites are numbered in the structure's order.", "The listed frequencies are harmonic, at Γ and transverse, with each degenerate set given once. Stability away from Γ wasn't calculated.", "The static permittivity is for a cell that keeps its shape, so it leaves out any part from a piezoelectric strain.", "The remaining notes are on the crystal's structure and ground state.", "The gap in r²SCAN is typically 20 to 30% too narrow, by our tests."], "values": {"static_permittivity": 12.4, "electronic_permittivity": 3.57, "ionic_permittivity": 8.86, "refractive_index": 1.89, "principal_refractive_indices": [1.853, 1.893, 1.924], "birefringence": 0.072, "reflectance_below_the_gap": 0.095, "electronic_polarisability_Å3_per_formula_unit": 16.6, "static_permittivity_tensor": [[13.6, 0, -1.9], [0, 10.5, 0], [-1.9, 0, 13.3]], "electronic_permittivity_tensor": [[3.67, 0, 0.09], [0, 3.58, 0], [0.09, 0, 3.46]], "born_charges_e": [{"site": "La", "mean": 4.07, "tensor": [[4.36, 0, 0.49], [0, 4.23, 0], [0.48, 0, 3.63]]}, {"site": "Sc", "mean": 3.97, "tensor": [[4.47, 0, -0.07], [0, 3.92, 0], [0.13, 0, 3.54]]}, {"site": "Ge", "mean": 3.55, "tensor": [[3.54, 0.21, 0.07], [0.01, 3.43, -0.01], [-0.04, -0.07, 3.68]]}, {"site": "O1", "mean": -2.04, "tensor": [[-3.04, 0, 0.48], [0, -1.49, 0], [0.52, 0, -1.6]]}, {"site": "O2", "mean": -2.19, "tensor": [[-1.72, 0.08, -0.72], [0.07, -2.26, 0.13], [-0.71, 0.11, -2.6]]}, {"site": "O3", "mean": -2.11, "tensor": [[-1.99, 0.24, -0.09], [0.36, -2.45, 0.88], [-0.12, 0.8, -1.89]]}, {"site": "O4", "mean": -2.25, "tensor": [[-2.71, 0.09, 0.3], [0.16, -2.05, 0.79], [0.3, 0.75, -1.98]]}], "infrared_active_frequencies_cm-1": [82, 116, 134, 147, 167, 171, 211, 224, 231, 269, 283, 285, 299, 315, 320, 331, 356, 367, 398, 410, 440, 462, 549, 712, 720, 740, 752, 773, 825, 845], "permittivity_that_each_adds": [1.69, 0.03, 0.35, 0.44, 0.15, 0.03, 0.13, 0.94, 0.04, 0.58, 0.7, 1.09, 0.06, 0.09, 0.26, 0.29, 0.04, 0.09, 0.02, 0.05, 0.31, 0.64, 0.0, 0.28, 0.28, 0.27, 0.0, 0.0, 0.0, 0.01], "other_optical_frequencies_cm-1": [], "highest_polar_longitudinal_frequency_cm-1": 862}, "structure": {"cell": {"a": 7.082, "b": 8.912, "c": 4.857, "beta": 100.08}, "sites": [["La", "2a", 0, 0, 0], ["Sc", "2a", 0, 0.5963, 0], ["Ge", "4c", 0.2228, 0.2788, 0.4229], ["O", "2b", 0, 0.2075, 0.5], ["O", "4c", 0.115, 0.7853, 0.2654], ["O", "4c", 0.1969, 0.4443, 0.228], ["O", "4c", 0.2242, 0.6298, 0.7859]], "relaxed_in": "r²SCAN", "starting_structure": "a calculated one from the Alexandria database"}, "ground_state": {"method": "r²SCAN", "program": "dft", "energy_above_hull_meV_per_atom": 10, "magnetic_order": "none"}, "notes_on_the_results": {"notes": ["Of the 8.86 that the ions add to the mean permittivity, 1.69 comes from the vibration at 82 cm⁻¹ (kinetic energy 61% La, 16% O, 12% Sc and 12% Ge), 1.09 from that at 285 cm⁻¹ (84% O and 13% Ge) and 0.94 from that at 224 cm⁻¹ (40% O, 37% Sc and 22% Ge). The polar vibrations' mean frequency, weighted by what each adds and taken over inverse squares, is 156 cm⁻¹.", "The lowest optical vibration's kinetic energy is 61% La, 16% O, 12% Sc and 12% Ge, and the highest one's 98% O."]}, "run_times": {"this_property": ["r²SCAN DFPT Γ-point phonons, permittivity and Born charges with their ground state (11 atoms, 75 k-points, further k-points of its own for the field's response): 29 s on 16 vCPUs (AMD EPYC)."]}}